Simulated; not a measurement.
{"material": "ZrO2 with Ce on 3.12% of the cation sites, stress-free", "series": ["Fluorite oxides with 1 Ce on cation sites, in a cell of 32 formula units, stress-free: the host changes", "ZrO2 with 1 X on cation sites, in a cell of 32 formula units, stress-free: the element X changes", "ZrO2 with n Ce on cation sites, in a cell of 32 formula units, stress-free: the number n changes"], "method": "Plane-wave PAW DFT in our DFT code, with static nuclei, in a neutral periodic cell of 32 formula units, Zr31CeO64. Structures were searched with the learned potential PET-MAD, which also proposed the steps, and relaxed on r²SCAN+rVV10's forces at the k-point (¼, ¼, ¼). Values in r²SCAN, PBEsol and LDA are each relaxed again in that functional, on its own lattice, and HSE06's are single points on the r²SCAN+rVV10 structures. Energies, gaps and charges are taken on four k-points that include Γ, after a search for lower electronic states, which also tries spin in the main method, and in the others if the gap is narrow. A gap is between the last filled and the first empty level there, a defect's included. The smooth cutoff is centred at 570 eV, or 510 eV in HSE06. The cell's edges are free and its angles held, but for the monoclinic phase's own. The polar phase's long axis is a, its polar and spacer layers alternate along b, and its polar axis is c. Space groups are those of the pure oxides. Each phase was tested for a plateau by relaxing its atoms further, towards 0.001 eV/Å, and then its cell if they moved, and any fall of over 0.5 meV per formula unit was kept. The cations are in one fixed quasi-random arrangement. Coordinations are Hoppe's effective ones, with their weighted bond lengths. The search for the tetragonal phase leans against forms in which Hf and Zr lose their eighth bond, and of two searches for a sevenfold phase, one that keeps it whole is preferred to one that half collapses. Two cells' levels are lined up by the mean electrostatic potential at their O atoms. There is no vibrational, surface or interface energy.", "known_errors": ["The checks against measurements give mean differences, for r²SCAN+rVV10 unless another method is named. Our marks were set beforehand. A value's is in brackets, and changes between compositions or stresses have to be within 50% of their size, with 80% going the right way.", "The polar phase's lattice constants, against measured ones of HfO2 with Ce, Y or Zr and of ZrO2: 0.6% off on 16 values (mark 1%). This met our marks.", "The HSE06 gap, against a film of Hf0.5Zr0.5O2: 6% too high on 1 value (mark 10%). This met our marks.", "The tetragonal phase's energy over the monoclinic's at 0 K, against the heats of that change in hot HfO2 and ZrO2: 28% too high on 2 values (mark 30%); the change is 98% off. This missed our marks.", "Whether the dopants with which one lab found a high remanent polarisation (Y, La, Sr, Ba, Nd, Sm and Er) favour polar over monoclinic HfO2, at 6.25%, more than those with a low one (Al, Ga, In, Mg, Co and Ni): 42 of 42 pairs go the right way. This met our marks. The order within either group wasn't tested.", "Which way HfO2's phases move with more Y, Sr, Ba, Mg or Ce, against experiment: 5 of 6 go the right way. This met our marks. The wrong one is Mg's.", "Other dopants weren't checked, nor the effects of vacancies or strain.", "VASP's r²SCAN+rVV10 differs by 6% on 23 energies (of 36 meV per formula unit on average).", "In undoped crystals, on 33 energies (of 47 meV per formula unit on average), the differences from the RPA are 6% for r²SCAN+rVV10, 33% for r²SCAN, 13% for PBEsol, 35% for LDA and 50% for HSE06.", "A doped cell's stress-free phases are searched twice, the second time harder. So a lower form may remain.", "Another quasi-random arrangement of the dopants changed 84 energies between phases by 24% on average, and 28 meV per formula unit at most."], "energy_over_the_polar_phase_meV_per_formula_unit": {"monoclinic (P2₁/c)": {"r²SCAN+rVV10": -27.6, "r²SCAN": -43.8, "PBEsol": -46.3, "LDA": -32.6, "HSE06": -55.7, "methods_agree_on_the_sign": "yes"}, "antipolar orthorhombic (Pbca)": {"r²SCAN+rVV10": -12.4, "r²SCAN": -8.5, "PBEsol": -9.7, "LDA": -11.7, "HSE06": -5.8, "methods_agree_on_the_sign": "yes"}, "tetragonal (P4₂/nmc)": {"r²SCAN+rVV10": 21.2, "r²SCAN": 25.3, "PBEsol": 19.7, "LDA": 2.8, "HSE06": 26.7, "methods_agree_on_the_sign": "yes"}}, "lowest_of_these": {"r²SCAN+rVV10": "monoclinic", "r²SCAN": "monoclinic", "PBEsol": "monoclinic", "LDA": "monoclinic", "HSE06": "monoclinic"}, "changes": {"from": "ZrO2, stress-free", "the monoclinic (P2₁/c) phase's energy over the polar phase's, in meV per formula unit": {"r²SCAN+rVV10": 6.6, "r²SCAN": 6.6, "PBEsol": 6.4, "LDA": 6.9, "HSE06": 7.0, "methods_agree_on_the_sign": "yes"}, "the antipolar orthorhombic (Pbca) phase's energy over the polar phase's, in meV per formula unit": {"r²SCAN+rVV10": 1.4, "r²SCAN": 1.5, "PBEsol": 1.5, "LDA": 1.5, "HSE06": 1.6, "methods_agree_on_the_sign": "too close to tell"}, "the tetragonal (P4₂/nmc) phase's energy over the polar phase's, in meV per formula unit": {"r²SCAN+rVV10": -5.6, "r²SCAN": -5.1, "PBEsol": -6.3, "LDA": -7.3, "HSE06": -5.0, "methods_agree_on_the_sign": "yes"}, "the polar phase's gap, in eV": {"r²SCAN+rVV10": -1.99, "r²SCAN": -2.04, "PBEsol": -1.74, "LDA": -1.71, "HSE06": -1.49, "methods_agree_on_the_sign": "yes"}, "the polar phase's last filled and first empty levels, in eV": {"HSE06": [0.01, -1.49]}}, "phases": {"polar orthorhombic (Pca2₁)": {"search": "PET-MAD relaxed 51 starts, of which 51 kept this phase, and r²SCAN+rVV10 refined 2.", "r²SCAN+rVV10": {"a_b_c_A": [5.28, 5.075, 5.096], "volume_per_cation_site_A3": 34.13, "by_element": {"Ce": {"coordination": 6.7, "bond_A": 2.261, "bader_charge_e": 2.41}, "Zr": {"coordination": 6.8, "bond_A": 2.148, "bader_charge_e": 2.69}, "O": {"coordination": 3.4, "bond_A": 2.149, "bader_charge_e": -1.34}}, "mean_anion_shifts_from_fluorite_A": {"tetragonal_along_a": 0.355, "polar_along_c": 0.284, "antipolar_along_c": 0.278}, "rms_shift_from_the_pure_phase_A": 0.05}, "r²SCAN": {"a_b_c_A": [5.295, 5.086, 5.111]}, "PBEsol": {"a_b_c_A": [5.265, 5.064, 5.084]}, "LDA": {"a_b_c_A": [5.221, 5.03, 5.045]}, "gap_eV": {"r²SCAN+rVV10": 2.41, "r²SCAN": 2.36, "PBEsol": 2.13, "LDA": 2.19, "HSE06": 4.03}}, "monoclinic (P2₁/c)": {"search": "PET-MAD relaxed 51 starts, of which 51 kept this phase, and r²SCAN+rVV10 refined 2.", "r²SCAN+rVV10": {"a_b_c_A": [5.298, 5.141, 5.244], "angles_deg": [90.0, 90.0, 99.0], "volume_per_cation_site_A3": 35.26, "by_element": {"Ce": {"coordination": 6.7, "bond_A": 2.251, "bader_charge_e": 2.41}, "Zr": {"coordination": 6.7, "bond_A": 2.144, "bader_charge_e": 2.68}, "O": {"coordination": 3.4, "bond_A": 2.147, "bader_charge_e": -1.34}}}, "r²SCAN": {"a_b_c_A": [5.344, 5.168, 5.234], "angles_deg": [90.0, 90.0, 99.3]}, "PBEsol": {"a_b_c_A": [5.308, 5.143, 5.219], "angles_deg": [90.0, 90.0, 99.5]}, "LDA": {"a_b_c_A": [5.25, 5.1, 5.192], "angles_deg": [90.0, 90.0, 99.4]}, "gap_eV": {"r²SCAN+rVV10": 2.5, "r²SCAN": 2.45, "PBEsol": 2.21, "LDA": 2.28, "HSE06": 4.11}, "last_filled_and_first_empty_levels'_shifts_from_the_polar_phase_eV": {"HSE06": [-0.01, 0.07]}}, "antipolar orthorhombic (Pbca)": {"search": "PET-MAD relaxed 51 starts, of which 51 kept this phase, and r²SCAN+rVV10 refined 2.", "r²SCAN+rVV10": {"a_b_c_A": [5.269, 5.047, 5.096], "volume_per_cation_site_A3": 33.88, "by_element": {"Ce": {"coordination": 6.8, "bond_A": 2.264, "bader_charge_e": 2.41}, "Zr": {"coordination": 6.8, "bond_A": 2.151, "bader_charge_e": 2.69}, "O": {"coordination": 3.4, "bond_A": 2.151, "bader_charge_e": -1.34}}}, "r²SCAN": {"a_b_c_A": [5.278, 5.06, 5.111]}, "PBEsol": {"a_b_c_A": [5.256, 5.037, 5.084]}, "LDA": {"a_b_c_A": [5.219, 5.001, 5.043]}, "gap_eV": {"r²SCAN+rVV10": 2.54, "r²SCAN": 2.48, "PBEsol": 2.25, "LDA": 2.32, "HSE06": 4.15}, "last_filled_and_first_empty_levels'_shifts_from_the_polar_phase_eV": {"HSE06": [-0.13, -0.01]}}, "tetragonal (P4₂/nmc)": {"search": "PET-MAD relaxed 51 starts, of which 51 kept this phase, and r²SCAN+rVV10 refined 2.", "r²SCAN+rVV10": {"a_b_c_A": [5.209, 5.093, 5.093], "volume_per_cation_site_A3": 33.78, "by_element": {"Ce": {"coordination": 7.6, "bond_A": 2.29, "bader_charge_e": 2.42}, "Zr": {"coordination": 6.7, "bond_A": 2.157, "bader_charge_e": 2.7}, "O": {"coordination": 3.3, "bond_A": 2.161, "bader_charge_e": -1.34}}, "rms_shift_from_the_pure_phase_A": 0.04, "share_of_Hf_and_Zr_with_eight_bonds_of_those_that_vacancies_allow": 1}, "r²SCAN": {"a_b_c_A": [5.236, 5.104, 5.104]}, "PBEsol": {"a_b_c_A": [5.185, 5.08, 5.08]}, "LDA": {"a_b_c_A": [5.118, 5.042, 5.042]}, "gap_eV": {"r²SCAN+rVV10": 2.8, "r²SCAN": 2.74, "PBEsol": 2.51, "LDA": 2.6, "HSE06": 4.35}, "last_filled_and_first_empty_levels'_shifts_from_the_polar_phase_eV": {"HSE06": [-0.21, 0.11]}}, "non-polar orthorhombic (Pbcn)": {"search": "PET-MAD relaxed 51 starts, of which 51 kept this phase, and r²SCAN+rVV10 refined 2.", "not_found": "In r²SCAN+rVV10 it relaxed to a structure nearer to the tetragonal phase. It ended 0.04 Å rms from the pure tetragonal phase, with 0 atoms over 0.7 Å from its sites, and 2% of the way to the polar phase. That end lies at +21.2 meV per formula unit from the polar phase."}}, "r²SCAN+rVV10_structure_of_the_polar_phase": {"cell_A": [[10.559, 0.0, 0.0], [0.0, 10.149, 0.0], [0.0, 0.0, 10.192]], "fractional_positions": {"Ce": "0.0105 0.0021 0.0046", "Zr": "0.0156 0.0086 0.5001; 0.9853 0.2454 0.2527; 0.9850 0.2421 0.7504; 0.0152 0.5088 0.9993; 0.0165 0.5087 0.4997; 0.9840 0.7389 0.2517; 0.9849 0.7386 0.7457; 0.2380 0.0091 0.2537; 0.2353 0.0094 0.7483; 0.2656 0.2413 0.9993; 0.2652 0.2424 0.5007; 0.2353 0.5092 0.2496; 0.2348 0.5080 0.7505; 0.2676 0.7396 0.9996; 0.2667 0.7423 0.5007; 0.5156 0.0082 0.0000; 0.5159 0.0091 0.4997; 0.4845 0.2428 0.2498; 0.4847 0.2411 0.7503; 0.5149 0.5082 0.9995; 0.5152 0.5087 0.4997; 0.4849 0.7424 0.2496; 0.4851 0.7419 0.7495; 0.7343 0.0102 0.2499; 0.7341 0.0084 0.7490; 0.7633 0.2448 0.0006; 0.7655 0.2418 0.5005; 0.7338 0.5094 0.2502; 0.7340 0.5077 0.7479; 0.7639 0.7384 0.9973; 0.7648 0.7424 0.5000", "O": "0.1370 0.1467 0.1303; 0.1161 0.1447 0.3771; 0.1340 0.1437 0.6248; 0.1217 0.1493 0.8725; 0.0662 0.4125 0.1817; 0.1835 0.4099 0.4298; 0.0666 0.4102 0.6801; 0.1844 0.4114 0.9322; 0.1343 0.6453 0.1252; 0.1166 0.6444 0.3760; 0.1352 0.6430 0.6247; 0.1158 0.6426 0.8742; 0.0731 0.9075 0.1956; 0.1869 0.9126 0.4371; 0.0659 0.9100 0.6823; 0.1884 0.9053 0.9260; 0.3851 0.1068 0.1262; 0.3671 0.1080 0.3769; 0.3847 0.1065 0.6256; 0.3667 0.1047 0.8759; 0.3173 0.3418 0.1805; 0.4332 0.3415 0.4300; 0.3160 0.3399 0.6809; 0.4331 0.3403 0.9299; 0.3848 0.6063 0.1256; 0.3660 0.6072 0.3753; 0.3847 0.6062 0.6256; 0.3667 0.6055 0.8752; 0.3190 0.8416 0.1791; 0.4340 0.8417 0.4288; 0.3181 0.8401 0.6803; 0.4364 0.8386 0.9307; 0.6332 0.1448 0.1256; 0.6159 0.1446 0.3756; 0.6346 0.1438 0.6255; 0.6137 0.1433 0.8758; 0.5668 0.4101 0.1790; 0.6834 0.4101 0.4303; 0.5659 0.4090 0.6794; 0.6820 0.4102 0.9288; 0.6341 0.6446 0.1258; 0.6154 0.6445 0.3758; 0.6342 0.6438 0.6253; 0.6159 0.6433 0.8751; 0.5691 0.9094 0.1799; 0.6838 0.9099 0.4286; 0.5668 0.9095 0.6786; 0.6851 0.9098 0.9292; 0.8788 0.1154 0.1313; 0.8660 0.1068 0.3773; 0.8850 0.1064 0.6258; 0.8593 0.1132 0.8724; 0.8170 0.3452 0.1803; 0.9334 0.3414 0.4310; 0.8170 0.3409 0.6793; 0.9346 0.3398 0.9319; 0.8830 0.6080 0.1243; 0.8657 0.6072 0.3744; 0.8838 0.6055 0.6231; 0.8652 0.6007 0.8735; 0.8242 0.8483 0.1712; 0.9335 0.8397 0.4308; 0.8163 0.8402 0.6782; 0.9305 0.8283 0.9224"}}, "run_times": ["one phase's search with PET-MAD, and its r²SCAN+rVV10 relaxations in our DFT code, 5 runs (96 atoms): 174 to 318 s each on 4 vCPUs (AMD EPYC).", "one phase's search with PET-MAD, and its r²SCAN+rVV10 relaxations in our DFT code, 5 runs (96 atoms): 157 to 213 s each on 8 vCPUs (AMD EPYC).", "tighter r²SCAN+rVV10 relaxations of the phases in our DFT code, 4 runs (96 atoms): 611 to 644 s each on 8 vCPUs (Intel Xeon).", "r²SCAN+rVV10 single points in our DFT code, with a search for lower electronic states and Bader charges (96 atoms): 1,090 s on 8 vCPUs (AMD EPYC).", "the phases, bands and saddle relaxed again in r²SCAN, in our DFT code, with steps from PET-MAD (96 atoms): 2,576 s on 4 vCPUs (AMD EPYC).", "tighter r²SCAN relaxations of the phases in our DFT code (96 atoms): 565 s on 8 vCPUs (Intel Xeon).", "r²SCAN single points in our DFT code, with a search for lower electronic states (96 atoms): 548 s on 8 vCPUs (AMD EPYC).", "the phases, bands and saddle relaxed again in PBEsol, in our DFT code, with steps from PET-MAD (96 atoms): 1,666 s on 4 vCPUs (AMD EPYC).", "tighter PBEsol relaxations of the phases in our DFT code (96 atoms): 119 s on 8 vCPUs (AMD EPYC).", "PBEsol single points in our DFT code, with a search for lower electronic states (96 atoms): 290 s on 8 vCPUs (AMD EPYC).", "the phases, bands and saddle relaxed again in LDA, in our DFT code, with steps from PET-MAD (96 atoms): 2,067 s on 4 vCPUs (AMD EPYC).", "tighter LDA relaxations of the phases in our DFT code (96 atoms): 132 s on 8 vCPUs (AMD EPYC).", "LDA single points in our DFT code, with a search for lower electronic states (96 atoms): 328 s on 8 vCPUs (AMD EPYC).", "HSE06 single points in our DFT code, with a search for lower electronic states (96 atoms): 87 s on one H200."]}